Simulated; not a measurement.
{"formula": "CdAsP", "space_group": "I2_12_12_1", "property": "large polarons", "method": {"name": "r²SCAN, by Fröhlich's model and Feynman's solution of it, from the band masses, the Born charges and the vibrations at Γ", "program": "dft", "known_error": "In our tests on six simple semiconductors and halides, the electrons' coupling lay within 20% of the value that follows from measurements in five (listed by Devreese, arXiv:cond-mat/0004497) and was half of it in CuCl (whose measured phonon we took from memory), and holes, edges of d or f bands and compounds of Pb, Bi or Po weren't tested."}, "notes": ["Spin–orbit coupling is left out. Where an edge is made of the levels of As, other than s levels, it can change that carrier's mass severalfold, and the other values change with the mass.", "Masses are in electron masses, at the polar phonons' energy from each band edge, and α is the Fröhlich coupling. The model leaves out short-range forces, which can trap a carrier whatever its α.", "Here k is in the reciprocal vectors of the cell that is given."], "caution": "Some of these results are doubtful; see the notes after them.", "structure": {"cell": {"a": 4.594, "b": 7.627, "c": 8.175}, "sites": [["Cd", "4a", 0.1351, 0, 0.25], ["As", "4b", 0.25, 0.5579, 0], ["P", "4c", 0, 0.25, 0.6711]], "relaxed_in": "r²SCAN", "starting_structure": "a calculated one from the Materials Project"}, "values": {"electron_frohlich_coupling": 0.462, "electron_polaron_binding_meV": 7.7, "electron_polaron_mass_m_e": 0.29, "hole_frohlich_coupling": null, "hole_polaron_binding_meV": null, "hole_polaron_mass_m_e": null, "mean_longitudinal_polar_phonon_meV": 17}, "ground_state": {"method": "r²SCAN", "program": "dft", "energy_above_hull_meV_per_atom": 30, "magnetic_order": "none"}, "notes_on_the_results": {"notes": ["ε∞ is 11.00 and ε₀ is 15.6, and 1/ε∞ − 1/ε₀, as a mean over directions, is 0.0267. The longitudinal polar modes that screen most lie between 8 and 35 meV. One mean stands for them only roughly.", "Electrons, at Γ: the conductivity mass is 0.26, and α uses ⟨√m⟩² = 0.33. Summed over the polar modes, α is 0.46, and with a mean phonon of 17 meV the length √(ħ/2mω) is 26.5 Å. The polaron is bound by 7.7 meV, and its mass is 0.29. With the band's anisotropy, the coupling is taken to add to the polaron's mass as α = 0.56 would in a round band. By direction and band, the masses run from about 0.12 to 0.97 or more, so one mass stands for them only roughly. Another valley at a point near k = (0.65, 0, 0), 0.11 eV further from the gap, is left out.", "Holes, at the zone-boundary point k = (0, 0, 1): the conductivity mass is 0.22, and α uses ⟨√m⟩² = 0.23. Summed over the polar modes, α is 0.38, and with a mean phonon of 17 meV the length √(ħ/2mω) is 31.2 Å. The polaron is bound by 6.4 meV, and its mass is 0.24. None of these numbers for the holes counts as a value, since in r²SCAN another valley at a point near k = (0.28, 0, 0), or a flat stretch of the band, lies within 0.05 eV of their edge, and the model leaves that out.", "With so narrow a calculated gap, ε∞ and a light band's mass can be far off, and the polarons' values with them.", "The remaining notes are on the crystal's structure and ground state.", "At its size, the gap in r²SCAN is typically 20 to 40% too narrow, by our tests, and can be under half the real one."]}, "run_times": {"this_property": ["r²SCAN DFPT Γ-point phonons, permittivity and Born charges with their ground state (6 atoms, 160 k-points, 640-point k-mesh for the density and further k-points of its own for the field's response): 50 s on 16 vCPUs (AMD EPYC).", "r²SCAN single point with band energies, 8 runs (6 atoms, 160 k-points): from 8 s (bands at 7 k-points) to 16 s (bands at 56 k-points) on 4 vCPUs (AMD EPYC), summing to 96 s.", "Together these used 20 vCPU-minutes."]}}